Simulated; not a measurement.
{"formula": "AgP15", "space_group": "P-1", "property": "electronic permittivity and Born charges", "method": {"name": "HSE06 perturbation theory, with the ions held, on the structure from r²SCAN+rVV10", "program": "dft", "known_error": "In our tests of HSE06 on 19 crystals without moments, the electronic permittivity was typically 2% from the measured one, and at worst 35% too low."}, "notes": ["The indices and the reflectance, at normal incidence, hold well below the gap and above the vibrations, and the polarisability is by Clausius and Mossotti's relation. A single permittivity is a mean over directions, and the single index and the reflectance follow from the mean electronic permittivity. The principal indices are listed lowest first, and the birefringence is their spread.", "Tensors have x along a and y in the plane of a and b, and a Born tensor is that of the atom at its site's listed position, with a row for each direction of the field. An element's sites are numbered in the structure's order.", "The structure's stability wasn't tested in HSE06.", "The remaining notes are on the crystal's structure and ground state.", "The gap in r²SCAN+rVV10 is typically 20 to 30% too narrow, by our tests."], "caution": "Some of these results are doubtful; see the notes after them.", "values": {"electronic_permittivity": 9.12, "refractive_index": 3.02, "principal_refractive_indices": [2.74, 2.921, 3.366], "birefringence": 0.625, "reflectance_below_the_gap": 0.253, "electronic_polarisability_Å3_per_formula_unit": 56.6, "electronic_permittivity_tensor": [[8.49, 1.44, -0.42], [1.44, 10.6, 0.15], [-0.42, 0.15, 8.28]], "born_charges_e": [{"site": "Ag", "mean": 0.86, "tensor": [[0.84, 0.03, 0.07], [-0.26, 0.79, 0.17], [0.02, -0.19, 0.95]]}, {"site": "P1", "mean": -0.11, "tensor": [[0.06, -0.08, -0.04], [0.08, -0.59, -0.27], [-0.22, -0.2, 0.2]]}, {"site": "P2", "mean": -0.05, "tensor": [[-0.13, -0.15, -0.11], [0.09, -0.06, 0.06], [-0.18, -0.03, 0.05]]}, {"site": "P3", "mean": 0.05, "tensor": [[0.35, -0.04, 0.28], [-0.1, 0.24, 0.09], [0.33, -0.04, -0.44]]}, {"site": "P4", "mean": 0.12, "tensor": [[0.14, 0.16, 0.19], [0.07, 0.26, -0.18], [-0.14, -0.01, -0.05]]}, {"site": "P5", "mean": 0.05, "tensor": [[-0.18, 0.07, -0.04], [0.03, 0.01, 0.14], [-0.03, 0.1, 0.33]]}, {"site": "P6", "mean": -0.1, "tensor": [[-0.2, 0.19, -0.02], [0.08, -0.16, 0.04], [0.1, -0.08, 0.07]]}, {"site": "P7", "mean": 0.0, "tensor": [[0.21, 0.1, 0.09], [-0.03, 0.19, -0.24], [0.27, -0.15, -0.4]]}, {"site": "P8", "mean": -0.04, "tensor": [[-0.15, 0.07, 0.15], [-0.06, 0.21, -0.11], [0.04, -0.05, -0.17]]}, {"site": "P9", "mean": 0.32, "tensor": [[-0.02, -0.24, -0.15], [0, 0.67, 0.38], [0.05, 0.41, 0.3]]}, {"site": "P10", "mean": -0.11, "tensor": [[-0.15, 0.21, -0.11], [0, -0.2, 0.08], [-0.13, 0.16, 0.03]]}, {"site": "P11", "mean": -1.07, "tensor": [[-0.85, -0.64, -0.29], [-0.51, -1.57, -0.11], [0.03, 0.22, -0.79]]}, {"site": "P12", "mean": 0.03, "tensor": [[-0.04, -0.01, -0.11], [0.02, 0.07, 0.05], [-0.09, 0.12, 0.08]]}, {"site": "P13", "mean": 0.2, "tensor": [[0.27, 0.03, 0.02], [0.08, 0.19, 0.03], [-0.05, -0.21, 0.16]]}, {"site": "P14", "mean": -0.06, "tensor": [[0.14, 0.24, 0.19], [0.33, 0.01, -0.07], [-0.11, 0.04, -0.32]]}, {"site": "P15", "mean": -0.11, "tensor": [[-0.29, 0.05, -0.11], [0.17, -0.07, -0.06], [0.11, -0.1, 0.03]]}]}, "structure": {"cell": {"a": 6.986, "b": 8.995, "c": 11.19, "alpha": 100.17, "beta": 99.13, "gamma": 106.04}, "sites": [["Ag", "2i", 0.1678, 0.2753, 0.5006], ["P", "2i", 0.0398, 0.8372, 0.3475], ["P", "2i", 0.0568, 0.4526, 0.2275], ["P", "2i", 0.1099, 0.2362, 0.8538], ["P", "2i", 0.1206, 0.6518, 0.6434], ["P", "2i", 0.1682, 0.8271, 0.0722], ["P", "2i", 0.1813, 0.4949, 0.9027], ["P", "2i", 0.1966, 0.0772, 0.1479], ["P", "2i", 0.2447, 0.6856, 0.3464], ["P", "2i", 0.2684, 0.0797, 0.3506], ["P", "2i", 0.2797, 0.8825, 0.7758], ["P", "2i", 0.3668, 0.5487, 0.6286], ["P", "2i", 0.4112, 0.7758, 0.2101], ["P", "2i", 0.4591, 0.5674, 0.8263], ["P", "2i", 0.449, 0.9979, 0.651], ["P", "2i", 0.4857, 0.177, 0.095]], "relaxed_in": "r²SCAN+rVV10", "starting_structure": "a calculated one from the Materials Project"}, "ground_state": {"method": "r²SCAN+rVV10", "program": "dft", "energy_above_hull_meV_per_atom": 6, "magnetic_order": "none"}, "notes_on_the_results": {"notes": ["Those differ slightly, which adds to the error of any difference between the runs, and can by itself fail a check.", "The field's first k-mesh was too coarse, so HSE06's response is from a finer one.", "Light that passes straight through the layers has indices of 2.781 and 3.366, which differ by 0.584.", "Where the gap without exact exchange is narrow or closed, as it is here, HSE06's electronic permittivity can be far off."]}, "run_times": {"this_property": ["HSE06 single point (32 atoms, 18 k-points): 47 s on 16 vCPUs (Intel Xeon).", "HSE06 DFPT permittivity and Born charges with their ground state (32 atoms, 18 k-points): 35 min on 32 vCPUs (Intel Xeon).", "r²SCAN DFPT permittivity and Born charges with their ground state (32 atoms, 18 k-points): 2.4 min on 16 vCPUs (Intel Xeon).", "r²SCAN DFPT permittivity and Born charges with their ground state (32 atoms, 48 k-points, further k-points of its own for the field's response): 3.0 min on 16 vCPUs (AMD EPYC).", "HSE06 DFPT permittivity and Born charges with their ground state (32 atoms, 60 k-points, further k-points of its own for the field's response): 20 min on 32 vCPUs (Intel Xeon).", "Together these used 31 vCPU-hours."]}}